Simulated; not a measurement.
{"material": "amorphous Hf₄₆La₂₃Ti₂₂Si₉ oxide", "family": "amorphous high-κ oxides", "design": {"base": "Hf", "second": "Ti", "second_percent": 22, "third": "Si", "third_percent": 9, "fourth": "La", "fourth_percent": 23, "nitrogen": 0}, "nominal_atomic_percent": {"Hf": 15.94, "La": 7.97, "O": 65.34, "Si": 3.12, "Ti": 7.63}, "method": "One cell of this glass, which learned potentials quenched from the melt and DFT then relaxed. One cell's values scatter about the glass's. Springs kept the hot anions from pairing. So fast a quench leaves more disorder than a real glass has, and the composition may really crystallise or unmix. VASP then calculated the cells in r²SCAN+rVV10 at one k-point, without spin. A cell counts as relaxed if no force is over 0.15 eV/Å. A learned potential proposes how the ions follow a strain or a field, and directions in which it slides are pinned. That can leave one cell's modulus a fifth too high. The moduli are Voigt's averages, an upper bound. Neighbours are counted within 1.32 times the cation's usual distance to its three nearest anions, and their means are over the cations. The mean bond length averages each kind of bond's median. The formation energy is from the elements' crystals and molecules, whose runs had their own cutoff and k-meshes, with no correction. The electrons' responses are plain r²SCAN's. The spectrum is of independent electrons on a finer mesh, with the empty bands raised by HSE06's shift. Tauc's line is fitted where α is 30,000 to 200,000 per cm, and no gap is given where it ends well below the cells' lowest transitions. The index is at 633 nm, from ε∞ in a finite field, with that spectrum's dispersion.", "check_against_measurements": {"summary": "Against measurements on dense films and bulk glasses of oxides and oxynitrides, this method's mean error, and its root-mean-square error in a change, were: density 1% low and 5% (45 cases); Young's modulus 18% low and 21% (29 cases); index 1% high and 3% (34 cases); dielectric constant κ 3% low and 37% (76 cases); Tauc gap 13% low and 23% (31 cases, and 1 with no value). Over amorphous materials of all sorts, they were 1% high and 2% for 50 bond lengths, and 1% high and 13% for 53 coordination numbers. No formation energy or thermal conductivity was compared.", "properties": {"density": {"bar": "met", "least_change_taken_as_resolved": "12%"}, "Young's modulus": {"bar": "missed, with an error in a change of 21% (23% among films), against a bar of 11% and 64% for predicting no change", "least_change_taken_as_resolved": "26%"}, "refractive index": {"bar": "missed, with an error in a change of 4.1% among films, against a bar of 3.5% and 19% for predicting no change", "least_change_taken_as_resolved": "7%"}, "dielectric constant κ": {"bar": "missed, with an error in a change of 37% (45% among films), against a bar of 15% and 90% for predicting no change", "least_change_taken_as_resolved": "57%"}, "Tauc gap": {"bar": "missed, with an error in a change of 23%, against a bar of 9% and 39% for predicting no change", "least_change_taken_as_resolved": "26%"}, "mean bond length": {"bar": "missed, with an error in a change of 2.7% among films, against a bar of 2% and 22% for predicting no change", "least_change_taken_as_resolved": "4%"}, "mean coordination number": {"bar": "missed, with an error in a change of 13% (15% among films), against a bar of 10% and 69% for predicting no change", "least_change_taken_as_resolved": "17%"}}}, "atoms_in_the_cell": {"Hf": 16, "La": 8, "O": 66, "Si": 3, "Ti": 8}, "density_g_per_cm3": 7.392, "youngs_modulus_gpa": 142.679, "mean_coordination": 6.6, "mean_bond_length_angstrom": 2.192, "formation_energy_ev_per_atom": -3.626, "static_dielectric_constant": 26.59, "refractive_index": 2.161, "tauc_gap_ev": 4.134, "bulk_modulus_gpa": 111.651, "shear_modulus_gpa": 55.43, "electronic_dielectric_constant": 4.506, "hse06_gap_between_levels_at_gamma_ev": 4.078, "failures": [], "structure_from_the_learned_potential": {"cubic_cell_side_angstrom": 10.777, "positions_angstrom": {"Hf": [[7.275, 9.434, 10.165], [4.818, 9.12, 7.871], [2.132, 5.357, 1.34], [6.682, 1.273, 2.017], [4.784, 7.052, 0.471], [10.1, 2.992, 1.679], [8.521, 4.618, 4.026], [4.047, 10.115, 0.812], [10.323, 7.244, 3.817], [4.748, 3.002, 10.639], [3.309, 0.826, 5.708], [6.948, 6.155, 8.833], [7.467, 8.075, 2.458], [2.749, 1.701, 2.22], [2.498, 8.434, 3.343], [5.653, 10.004, 4.279]], "La": [[1.581, 3.892, 4.927], [0.159, 10.216, 5.537], [5.89, 6.375, 5.295], [3.331, 5.093, 8.499], [5.92, 2.85, 6.655], [2.239, 1.488, 8.665], [10.254, 6.722, 7.183], [10.54, 10.398, 1.517]], "O": [[6.705, 6.707, 1.214], [3.454, 9.302, 9.713], [8.377, 7.766, 9.525], [4.492, 2.922, 8.728], [1.26, 7.984, 8.206], [9.567, 9.625, 7.609], [0.069, 2.841, 6.204], [9.682, 0.589, 3.962], [6.407, 4.715, 2.952], [8.386, 1.863, 6.077], [0.361, 4.566, 0.775], [5.765, 8.934, 0.689], [2.794, 6.667, 10.405], [0.901, 1.765, 1.43], [8.083, 6.688, 3.901], [5.241, 1.052, 5.17], [3.102, 4.023, 0.044], [8.722, 1.439, 1.414], [3.523, 8.244, 1.619], [1.3, 7.942, 5.432], [3.67, 7.595, 7.117], [2.525, 3.819, 2.679], [7.588, 10.428, 5.3], [3.045, 2.617, 6.568], [9.387, 8.363, 5.412], [6.513, 0.563, 10.767], [10.4, 1.312, 8.18], [0.704, 10.275, 9.604], [7.411, 2.037, 3.745], [4.789, 2.641, 2.093], [4.47, 4.314, 4.807], [7.396, 4.412, 5.589], [0.385, 8.258, 0.329], [3.59, 1.262, 0.156], [0.501, 9.072, 3.341], [10.222, 5.613, 4.97], [9.465, 4.503, 7.975], [1.218, 3.808, 8.863], [5.637, 7.626, 9.295], [5.802, 8.096, 3.55], [4.883, 0.215, 2.468], [5.896, 8.798, 6.086], [10.19, 3.433, 3.603], [6.785, 2.996, 0.497], [7.218, 10.188, 2.82], [7.588, 2.401, 8.536], [8.234, 5.375, 10.309], [6.862, 9.722, 8.178], [8.616, 4.412, 1.923], [8.881, 0.059, 9.846], [8.582, 8.992, 0.896], [7.691, 7.173, 7.095], [2.342, 10.398, 1.919], [10.63, 6.277, 9.605], [2.225, 1.497, 4.112], [1.369, 6.608, 2.845], [5.674, 5.263, 7.567], [4.261, 0.154, 7.556], [5.538, 5.16, 10.34], [9.574, 2.905, 10.315], [4.13, 5.744, 1.936], [3.461, 6.986, 4.596], [1.795, 0.12, 6.846], [3.539, 9.751, 4.549], [1.998, 5.706, 6.561], [9.468, 7.046, 1.977]], "Si": [[8.314, 1.035, 4.667], [2.604, 7.107, 5.972], [10.112, 10.622, 8.786]], "Ti": [[10.52, 4.421, 9.635], [1.743, 8.365, 9.775], [7.819, 9.012, 6.639], [7.175, 4.874, 0.96], [8.027, 1.863, 10.139], [9.523, 2.73, 7.268], [9.602, 7.263, 0.116], [4.641, 4.287, 3.044]]}}, "structure_relaxed_by_dft": {"cubic_cell_side_angstrom": 10.724, "positions_angstrom": {"Hf": [[7.285, 9.472, 10.113], [4.794, 9.005, 7.86], [2.158, 5.326, 1.307], [6.642, 1.305, 2.028], [4.799, 7.019, 0.382], [10.056, 2.918, 1.675], [8.567, 4.451, 4.078], [4.031, 10.067, 0.756], [10.315, 7.208, 3.758], [4.763, 2.982, 10.581], [3.227, 0.72, 5.72], [7.113, 5.969, 8.754], [7.461, 8.032, 2.513], [2.768, 1.654, 2.229], [2.512, 8.385, 3.261], [5.614, 9.971, 4.278]], "La": [[1.534, 3.754, 4.944], [0.118, 10.131, 5.447], [5.867, 6.385, 5.288], [3.362, 5.173, 8.467], [5.678, 2.8, 6.657], [2.107, 1.616, 8.657], [10.269, 6.41, 7.049], [10.527, 10.327, 1.444]], "O": [[6.605, 6.701, 1.327], [3.411, 9.212, 9.639], [8.247, 7.735, 9.48], [4.429, 2.935, 8.674], [1.228, 7.881, 8.083], [9.454, 9.748, 7.504], [10.574, 3.781, 6.584], [9.615, 0.329, 3.649], [6.399, 4.65, 3.05], [9.087, 1.568, 5.854], [0.341, 4.553, 0.82], [5.735, 8.916, 0.558], [2.755, 6.618, 10.363], [0.95, 1.769, 1.36], [8.009, 6.537, 3.941], [5.143, 1.067, 5.12], [3.113, 4.005, 0.014], [8.659, 1.417, 1.367], [3.586, 8.19, 1.585], [1.314, 7.855, 5.333], [3.685, 7.497, 7.022], [2.545, 3.774, 2.697], [7.549, 10.401, 5.271], [2.966, 2.57, 6.539], [9.343, 8.267, 5.358], [6.435, 0.641, 10.71], [10.286, 1.569, 8.152], [0.669, 10.303, 9.46], [7.461, 2.025, 3.775], [4.797, 2.642, 2.082], [4.484, 4.281, 4.859], [7.803, 3.918, 5.849], [0.369, 8.247, 0.295], [3.556, 1.27, 0.146], [0.543, 9.0, 3.272], [10.262, 5.515, 4.769], [8.873, 4.759, 8.237], [1.142, 3.992, 8.882], [5.518, 7.408, 9.158], [5.786, 8.07, 3.571], [4.805, 0.242, 2.443], [5.885, 8.752, 6.062], [10.183, 3.226, 3.641], [6.787, 3.019, 0.524], [7.113, 10.162, 2.791], [7.511, 2.351, 8.396], [8.325, 5.517, 10.572], [6.792, 9.635, 8.161], [8.585, 4.294, 2.03], [8.837, 0.138, 9.773], [8.528, 8.952, 0.908], [7.695, 7.115, 7.047], [2.336, 10.309, 1.892], [10.559, 6.329, 9.554], [2.143, 1.428, 4.109], [1.407, 6.582, 2.767], [5.742, 5.162, 7.48], [4.192, 0.101, 7.502], [5.644, 5.077, 10.322], [9.434, 2.974, 10.311], [4.159, 5.66, 1.894], [3.499, 6.917, 4.504], [1.65, 0.188, 6.843], [3.503, 9.675, 4.553], [2.032, 5.626, 6.467], [9.385, 7.037, 1.997]], "Si": [[8.405, 0.927, 4.532], [2.619, 7.028, 5.867], [10.046, 0.046, 8.643]], "Ti": [[10.387, 4.505, 9.702], [1.665, 8.339, 9.658], [7.821, 8.953, 6.62], [7.127, 4.884, 1.106], [7.966, 1.897, 10.067], [9.137, 2.987, 7.1], [9.472, 7.241, 0.106], [4.593, 4.265, 3.074]]}}, "run_times": ["melt and quench on the learned potential PET-MAD-S 1.6 (with VASP's single points, to correct its pressure), 6 runs (98 to 101 atoms): 4,078 to 7,613 s each on 4 vCPUs (Intel Xeon).", "r²SCAN+rVV10 relaxation in VASP, 6 runs (98 to 101 atoms): 427 to 2,253 s each on 16 vCPUs (AMD EPYC, Intel Xeon).", "r²SCAN response to a field in VASP, 4 runs (98 to 101 atoms): 2,271 to 4,184 s each on 16 vCPUs (AMD EPYC).", "r²SCAN+rVV10 force constants in VASP, 4 runs (98 to 101 atoms): 829 to 1,190 s each on 16 vCPUs (AMD EPYC, Intel Xeon).", "r²SCAN+rVV10 elastic constants in VASP, 5 runs (98 to 101 atoms): 1,221 to 2,006 s each on 16 vCPUs (AMD EPYC).", "HSE06 levels in VASP, 4 runs (98 to 101 atoms): 252 to 451 s each on 16 vCPUs (AMD EPYC, Intel Xeon).", "r²SCAN optical spectrum in VASP, 4 runs (98 to 101 atoms): 776 to 1,208 s each on 16 vCPUs (AMD EPYC, Intel Xeon).", "r²SCAN response to a field in VASP (again, by damped steps, as the Born charges had missed their sum rule) (101 atoms): 4,180 s on 16 vCPUs (AMD EPYC).", "r²SCAN+rVV10 elastic constants in VASP, with no result: 1,713 s on 16 vCPUs (AMD EPYC)."]}